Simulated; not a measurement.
{"fragment": "Br2", "formula": "Br2", "face": "tetragonal MoSi₂(110)", "about": "Part of a network of reactions for the thermal atomic layer deposition of MoSi2 on itself. The slab was cut from the crystal at rev-vdW-DF2's lattice (a = 3.215, c = 7.867 Å), and is 6.8 Å thick, with its lowest 50% of atoms held and Mo and Si outermost. In rev-vdW-DF2 its surface energy is 8% above that of the lowest face that was tried, (112), at chemical potentials midway between those of the film's equilibria with its two neighbouring solids. In rev-vdW-DF2's tests of this slab with Cl, CO and an adatom, a finer k-mesh than the energies' moved an energy of adsorption by up to 0.005 eV (0.2%), a wider cell (where the site was the same) by 0.007 eV (0.3%), and more held layers by 0.04 eV (2.1%), where the percentages are of those energies' mean size. The film is taken to be this form of the crystal, though it may grow in another, or be amorphous.", "method": "Plane-wave PAW DFT. rev-vdW-DF2 made the structures and vibrations, from starts that learned potentials proposed, and r²SCAN+rVV10, optB88-vdW and RPBE are single points on those structures. optB88-vdW is close kin to rev-vdW-DF2, so their agreement shows little, and RPBE has no dispersion, so it binds large fragments too weakly. A star marks what is adsorbed. Each fragment is alone in its cell on a clean face, where a film that grows is crowded and rough. Energies are electronic, with no zero-point energy unless they say so. The slab is Mo28Si56, with its lowest 42 atoms held, in a cell of 1.25 nm² by 25 Å, with a dipole correction. Its k-mesh is 2×2 shifted for structures and 3×3 for energies, which are extrapolated from a Gaussian smearing of 0.2 eV. Each energy had a search for lower electronic states. rev-vdW-DF2's also tested for a magnet, and the other methods have spin only where it found one. Free molecules and solids were relaxed in rev-vdW-DF2 too, in cells and meshes of their own, and each method has one cutoff for them and the slab. Atoms count as bonded within 1.22 times the sum of their covalent radii plus 0.1 Å, and hollows of different stacking aren't told apart. Wavenumbers are with the slab held still, so by the reduced mass the stretch of a bond to one of its atoms is too low, by up to about half where that atom is much the lighter.", "search": "The learned potential PET-MAD relaxed 40 starts, which were made by docking it at random sites. It then tried 16 changes to the lowest. Another learned potential relaxed 48 more starts. DFT relaxed 2 of the proposed structures.", "known_errors": ["Against 9 binding energies of H, O and small molecules on Ru, Rh and Ir, derived from measurements, the mean absolute error was 0.33 eV (29% of the mean size) in rev-vdW-DF2, 0.49 (43%) in r²SCAN+rVV10, 0.33 (29%) in optB88-vdW and 0.29 (25%) in RPBE. In rev-vdW-DF2, all of them were too strong. RPBE's error is mostly that of NH₃ and two alkanes, which it binds too weakly or not at all. In rev-vdW-DF2, 7 differences between them of over 0.2 eV (0.61 on average) were 25% off, and 100% had the right sign. So rev-vdW-DF2 missed our pass mark (0.2 eV and 25%, with differences under 50% off and 85% right in sign). Trends between faces are barely tested. No measured case had a halogen, a precursor or a large ligand, or was on Mo or a compound.", "A random 75 early fragments were searched again, about three times as hard and from another seed. In rev-vdW-DF2 that found a state over 0.1 eV lower (3% of a mean formation energy) in 6 of them, by at most 0.8 eV. The larger ones among them had had about 50 to 65 starts on PET-MAD, where later ones have 112."], "first_starts_that_became_something_else_on_PET-MAD": {"2 Br*": 39}, "outcome": "No minimum was found in which it stays whole. In rev-vdW-DF2 the lowest of its starts relaxed to 2 Br*.", "run_times": ["a search for a fragment's poses with the learned potential PET-MAD (86 atoms): 203 s on 16 vCPUs (Intel Xeon).", "relaxations with a learned potential, and not DFT (86 atoms): 11 s on one shared H100.", "rev-vdW-DF2 relaxation of a slab, 3 runs (84 to 86 atoms): 23 to 487 s each on 16 vCPUs (AMD EPYC, Intel Xeon).", "rev-vdW-DF2 single point on a slab, with a search for lower electronic states, 2 runs (84 atoms): 23 to 313 s each on 16 vCPUs (AMD EPYC).", "r²SCAN+rVV10 single point on a slab, with a search for lower electronic states (84 atoms): 89 s on 16 vCPUs (AMD EPYC).", "optB88-vdW single point on a slab, with a search for lower electronic states (84 atoms): 34 s on 16 vCPUs (AMD EPYC).", "RPBE single point on a slab, with a search for lower electronic states (84 atoms): 37 s on 16 vCPUs (AMD EPYC)."]}